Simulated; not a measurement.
{"formula": "BaAg2O2", "space_group": "I4_1/amd", "property": "point defect", "of": {"defect": "Ag vacancy"}, "method": {"name": "r²SCAN supercell at one k-point, searched from several starting structures in PBEsol, corrected for its size, and set against HSE06's band edges", "program": "VASP 6.6.1, with our DFT code for the band edges and the permittivity, and pydefect 0.10.1 for the correction", "known_error": "This sort of defect wasn't checked systematically, but donors' levels deeper than 0.1 eV were 0.4 eV from measured ones on average, and anion vacancies' 0.6 eV, and localised holes were up to 0.8 eV too deep; formation energies were 0.5 eV off for Schottky and Frenkel pairs, nearly all in halides, and a like calculation of neutral oxygen vacancies was 0.8 eV off."}, "notes": ["Charges from +3 to −1 were calculated, in a supercell of 50 atoms whose images lie 10.7 Å apart. There, at one mean-value k-point, away from Γ, VASP relaxed 14 defect structures with PBEsol, and then, with r²SCAN, the best at each charge that the defect held. A relaxation stops, often at its first step in the second functional, once it is predicted to gain under 4 meV more in the first or 8 meV in the second, and that gain is counted. One that runs out of steps may have up to 50 meV left. The size correction (after Kumagai and Oba) uses a static permittivity of 10.4 to 19.9 by axis.", "The remaining notes are on the crystal's structure and ground state.", "r²SCAN puts Cu's and Ag's filled d levels too high, so such a compound's gap is typically 0.8 to 1.5 eV too narrow, and can close."], "caution": "Some of these results are doubtful; see the notes after them.", "structure": {"origin_choice": 2, "cell": {"a": 5.856, "c": 10.813}, "sites": [["Ag", "8c", 0, 0, 0], ["Ba", "4b", 0, 0.25, 0.375], ["O", "8e", 0, 0.25, 0.1363]], "relaxed_in": "r²SCAN", "starting_structure": "a calculated one from the Materials Project"}, "values": {"host_band_gap_eV": 3.06, "stable_charges": [1, 0, -1], "transition_levels": [{"charges": "+1/0", "above_valence_band_eV": null, "below_conduction_band_eV": null}, {"charges": "0/-1", "above_valence_band_eV": 0.47, "below_conduction_band_eV": 2.59, "kind": "hole localised at the defect"}], "formation_energy_with_fermi_level_at_valence_band_top_eV": {"+1": 1.4, "0": 1.59, "-1": 2.06}, "formation_energy_with_fermi_level_in_mid_gap_eV": 0.53, "growth_for_these_energies": {"chemical_potentials_from_elements_at_0_K_eV": {"Ag": 0.0}, "in_equilibrium_with": ["the phases into which the crystal would decompose, in its place", "elemental Ag", "solid BaAgO₂ from the Materials Project", "solid Ba₂AgO₃ (structure by analogy)"]}, "unpaired_electrons": {"+1": 0, "0": 1, "-1": 0}, "capture_of_a_carrier": {"charge_before": 0, "captures": "electron", "zero_phonon_line_eV": 2.59, "relaxation_energy_eV": 0.46, "mean_phonon_energy_meV": 38, "huang_rhys_factor": 12.3, "classical_barrier_to_nonradiative_capture_eV": 2.46, "emission_peak_if_radiative_eV": 2.13, "emission_width_at_300_K_eV": 0.39}}, "ground_state": {"method": "r²SCAN", "program": "our DFT code", "energy_above_hull_meV_per_atom": 17, "magnetic_order": "none"}, "notes_on_the_results": {"notes": ["Aligned by the mean electrostatic potential, HSE06's valence-band top lies 0.65 eV below r²SCAN's, and its conduction-band bottom 0.27 eV above r²SCAN's, whose gap is 2.13 eV with the supercell's settings. Unless it is said below, a deep level stays put while those edges move, so its depth changes by that edge's shift.", "The level (+1/0) isn't settled, since if the localised hole comes out too deep, it comes out too near the valence band. The crossing (+1/−1) doesn't depend on that, and lies 0.33 eV above the valence-band top. At the level (0/−1) the hole is localised on and around one O (one with 1 Ag and 3 Ba neighbours). Its energy is taken from the orbital that it empties, in the distorted cell with that orbital filled, since r²SCAN would spread it out, and moves with the valence-band top from r²SCAN to HSE06.", "At a charge of −1, its 2 nearest O (at first 2.08 Å away) move about 0.15 Å outwards. At a charge of +1, one O atom nearby moves 1.3 Å towards the site, and then has 1 O at 1.53 Å, while one other O atom moves 1.3 Å towards the site. At a charge of 0 the defect has the localised hole. 38% of its orbital is on one O, with 33% in all on two Ag and 6% on another O, up to 4.5 Å away. The first O's bond to Ag, of 2.03 Å, shortens by 0.06 Å, and its 3 bonds to Ba, of 2.52 to 2.78 Å, lengthen by between 0.10 and 0.18 Å.", "By these energies the crystal can't form from O₂ at 1000 K and 1 bar (−1.10 eV for O), so, of the growths that its competing phases allow, the one that needs the least of that gas is taken, whether or not it is the best. These energies put the crystal 17 meV per atom above its competing phases of other formulas, which is within the functional's error, so it is taken as level with them, which narrows the chemical potentials' range or fixes them.", "At a charge of 0 the defect can capture an electron from the conduction-band bottom, which frees 2.59 eV. The atoms then move, by 3.5 amu^½ Å in mass-weighted distance, and give 0.46 eV to phonons, so the emission peaks at 2.13 eV. Of that relaxation, 0.23 eV is the correction for the cell's size, mostly for the ions' polarisation beyond it. The motion and its forces are only those within the cell. By the forces that set off that motion, the phonons' mean energy is 38 meV, and so the Huang–Rhys factor is 12. That makes the band 0.31 eV wide at half its height in the cold, and 0.39 eV at 300 K. The two states' parabolas cross 2.5 eV up, which is the classical barrier to capture without light. Any error in HSE06's gap passes into these energies. Stiff modes rule the phonons' mean energy, so the Huang–Rhys factor is a lower bound. In our tests in GaN, this method's emission peaks were 0.15 to 0.9 eV too low.", "Whether the perfect crystal traps a hole as deeply isn't known.", "These numbers aren't settled, and are only for information. Counted from the valence-band top, the runs put the level (+1/0) at 0.20 eV.", "With the Fermi level less than 1.00 eV below the conduction-band bottom its energy is below zero, so it would form until it had pushed the Fermi level back.", "The charge 0 is stable by only 0.14 eV, which is within this method's error, so it may not be stable at all. Only the nearest neighbours are listed, so longer bonds may be left out. HSE06 often makes so wide a gap too narrow, by a few tenths of an eV or, in the widest, by over 2 eV, so levels may lie further from one edge or both than is given, and one just inside the true gap may be missed. The edges' error also passes into the formation energies of charged states, and of those with a shallow or localised carrier."]}, "run_times": {"this_property": ["Our DFT code, r²SCAN single point (10 atoms, 75 k-points): 5 s on 4 vCPUs (Intel Xeon Platinum 8488C).", "Our DFT code, HSE06 single point (10 atoms, 75 k-points): 20 s on 16 vCPUs (AMD EPYC).", "Our DFT code, r²SCAN single point with band energies (10 atoms, 5×5×5 k-mesh, bands at 4 k-points): 8 s on 4 vCPUs (AMD EPYC).", "Our DFT code, r²SCAN DFPT Γ-point phonons, permittivity and Born charges with their ground state (10 atoms, 75 k-points, further k-points of its own for the field's response): 18 s on 16 vCPUs (AMD EPYC).", "pydefect, finite-size charge corrections, 17 runs: 2 to 3 s each on 4 vCPUs (AMD EPYC), summing to 47 s.", "Its runs, timed or not, include those on the perfect crystal, and any on an element, but not those behind its hull of competing phases."]}}